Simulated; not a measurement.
{"formula": "La2AgIn8", "space_group": "P4/mmm", "property": "optical response and colour of a metal", "method": {"name": "r²SCAN", "program": "dft", "known_error": "In our tests on 21 metals, its reflectance near 633 nm missed the measured one by 4 percentage points in the median, but by 19 to 28 in copper, TiN and AuAl₂, and in an earlier test by 38 in VN."}, "notes": ["The spectrum is that of independent particles, without local fields or spin–orbit coupling. The free electrons' damping isn't calculated, but taken as 0.1 eV. The transitions between bands are smeared by 0.1 eV, and their lifetimes, which would smooth peaks and dips, are left out.", "A reflectance is a flat surface's at normal incidence, and the colour is that of its mirror reflection in daylight. They and ε are means over polarisations. The film is free-standing and has that mean ε, and the sunlight is AM1.5G. The sphere is far smaller than the wavelength, and a value for a range is a mean over photon energy.", "r²SCAN misplaces the f levels of La, so the transitions from or to them are unreliable.", "The lowest plasmon is taken as the first energy at which ε₁ rises through zero with an ε₂ under 2, or under 5 if that zero is sharp. The strongest peak of energy loss can lie far higher. Over 8 eV ε₁ often grazes zero, so the plasmon can be many eV wide, and another zero could have counted. Its energy hasn't been tested against measurement."], "values": {"unscreened_plasma_energy_of_free_electrons_eV": 4.6, "least_unscreened_plasma_energy_over_polarisations_eV": 3.67, "polarisation_of_plasmon_and_onset": "across c", "lowest_plasmon_eV": 11.64, "interband_onset_eV": null, "reflectance_percent": {"450 nm": 65, "550 nm": 73, "633 nm": 73, "650 nm": 73}, "permittivity_at_633_nm": {"ε1": -18, "ε2": 24}, "interband_ε2": {"0.5 eV": 106, "0.75 eV": 55, "1 eV": 42, "1.25 eV": 38, "1.5 eV": 35, "2 eV": 22, "3 eV": 9.0, "5 eV": 5.9}, "plasmonic_quality_−ε1/ε2_at_633_nm": 0.75, "colour_CIELAB": {"L*": 88, "a*": -2, "b*": 6, "C*": 6}, "sunlight_absorbed_by_an_opaque_piece_percent": 28, "daylight_through_a_10_nm_film_percent": 21, "width_of_hyperbolic_range_eV": 0.0, "absorption_of_a_small_sphere_in_water_um2_per_um3": {"400 to 700 nm": 16, "700 to 1350 nm": 3.4}, "mean_interband_ε2_from_800_to_2500_nm": 49}, "structure": {"cell": {"a": 4.837, "c": 12.36}, "sites": [["La", "2g", 0, 0, 0.3106], ["Ag", "1a", 0, 0, 0], ["In", "2e", 0, 0.5, 0.5], ["In", "2h", 0.5, 0.5, 0.3075], ["In", "4i", 0, 0.5, 0.1256]], "relaxed_in": "r²SCAN", "starting_structure": "a calculated one from the Alexandria database"}, "ground_state": {"method": "r²SCAN", "program": "dft", "energy_above_hull_meV_per_atom": 6, "magnetic_order": "none"}, "notes_on_the_results": {"notes": ["The free electrons' plasma energy is 4.60 eV (5.0 across c and 3.7 along c). The plasmon is given for light polarised across c, where the crystal conducts best. With the transitions between bands, the lowest plasmon lies at 11.64 eV, where that polarisation's ε₁ rises through zero and ε₂, with the free electrons' part, is 0.34.", "For light polarised across c, the ε₂ of the transitions between bands is already over 1 at 0.3 eV, the lowest energy that is looked at, so no onset is given. A clear window, in which it stays under 1 just above the plasmon, is looked for only where the plasmon lies under 5 eV.", "The absorption of a small sphere of it in water has no strong, clear peak between 0.5 and 5 eV, but rises to 88 μm² per μm³ by 5 eV. The sphere's plasmon needs ε₁ near −3.5 and a small ε₂."]}, "run_times": {"this_property": ["r²SCAN single point with independent-particle optics (11 atoms, 200 k-points, 178 bands, k·p interpolation between the k-points): 2.5 min on 4 vCPUs (AMD EPYC)."]}}